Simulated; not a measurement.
{"formula": "CrHfVO6", "space_group": "P4_2nm", "property": "magnetic ground state among collinear orders", "method": {"name": "r²SCAN+U (U = 1 eV on Cr and 1 eV on V)", "program": "dft", "known_error": "On oxides and halides with a U in our tests, it told rightly whether a magnet has a net moment or is an antiferromagnet in 158 of 184, missed measured ordered moments by 0.3 μB on average, and gave an order to 10 of 11 that really have none. Its competing phases and elements may have used any of our builds. Put on one zero, their energies agreed within 0.13 meV per atom in nine of ten, but about one magnetic run in fifty ended in another state."}, "notes": ["The moments are spins alone, and a site's is that within a sphere whose radius is about 0.4 of its atom's shortest bond.", "A label such as O2 counts that element's sites, in the structure's order.", "The values with spin–orbit coupling rest on a further run, with no atom moved and the spins started along c. All the others leave it out.", "In our tests on oxides, the gap in r²SCAN with a U missed measured ones by 0.5 eV on average, and was about as often too wide as too narrow."], "caution": "Some of these results are doubtful; see the notes after them.", "structure": {"cell": {"a": 4.622, "c": 8.989}, "sites": [["Cr", "2a", 0, 0, 0], ["Hf", "2a", 0, 0, 0.3298], ["V", "2a", 0, 0, 0.6632], ["O", "4c", 0.1838, 0.1838, 0.8286], ["O", "4c", 0.1962, 0.1962, 0.5178], ["O", "4c", 0.2081, 0.2081, 0.1627]], "relaxed_in": "r²SCAN+U (U = 1 eV on Cr and 1 eV on V)", "starting_structure": "a calculated one from the Alexandria database"}, "values": {"magnetic_order": "ferromagnetic", "kind_of_order_is_decided_in_this_method": true, "net_moment_μB_per_formula_unit": 3.0, "magnetisation_T": 0.36, "site_moments_μB": {"Cr": 2.34, "V": 0.19, "O2": -0.03}, "with_spin_orbit": {"sizes_of_spin_moments_μB": {"Cr": 2.34, "V": 0.19}, "net_spin_moment_μB_per_formula_unit": 3.0}, "without_it_on_the_same_k_points": {"sizes_of_spin_moments_μB": {"Cr": 2.34, "V": 0.19}, "net_spin_moment_μB_per_formula_unit": 3.0}, "list_of_orders": [{"order": "parallel spins", "energy_meV_per_magnetic_atom": 0}, {"order": "spins opposed in all of the Cr–Cr pairs at 4.62 Å and half at 5.56 Å", "energy_meV_per_magnetic_atom": 3.1}, {"order": "spins opposed in none of the Cr–Cr pairs at 4.62 Å and half at 5.56 Å", "energy_meV_per_magnetic_atom": 5.4}, {"order": "spins opposed in half of the Cr–Cr pairs at 4.62 Å and half at 5.56 Å", "energy_meV_per_magnetic_atom": 6.5}]}, "ground_state": {"method": "r²SCAN+U", "program": "dft", "energy_above_hull_meV_per_atom": 95}, "notes_on_the_results": {"notes": ["By their coarse meshes of k-points, the list's energies can be several meV off.", "This is the lowest state found from eight collinear starts. The list's distances and energies, per Cr, are from rougher runs with fewer k-points, on the structure relaxed from parallel spins. With the full k-points, and relaxed only where that promised a gain, the best other state of short period lies 5.8 meV per Cr higher. An order that turns over less often, as with two layers up and two down, or unevenly, as with one spin in four, lies closer to parallel spins, at +3.1 meV per Cr with the full k-points, but isn't counted as the best other state. At least one more order whose period is longer than the shortest in its direction lies closer too, and isn't counted either. The list leaves out further states, from +9.1 up."]}}